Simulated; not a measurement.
{"formula": "SrPd", "space_group": "Cmcm", "property": "Seebeck coefficient against doping and temperature", "of": {"carriers": "holes"}, "method": {"name": "Boltzmann equation at a constant relaxation time, on HSE06's bands with spin–orbit coupling, as our own script fitted them to its levels and r²SCAN's", "program": "The DFT code and BoltzTraP2 26.3.1", "known_error": "In our tests on five undoped semimetals at 300 K, it had the wrong sign in two, and missed the measured coefficients by 8 to 79 μV/K, while it gave another, Fe₂VAl, a false gap of about 1 eV. In later tests with the DFT code on ScAs and WSi₂, whose bands overlap by over 1 eV, it had the right signs, and missed their small coefficients by up to 7 μV/K. Our only test on a doped crystal whose bands overlap by over 0.1 eV in r²SCAN was Cu₃SbSe₄, which is really a semiconductor, and there it missed measured coefficients by up to 370 μV/K."}, "notes": ["BoltzTraP2 interpolated the bands from 644 k-points that symmetry leaves distinct, and misses further points near the edges by about 11 meV.", "Each mass is that of one parabolic band with as many holes and the same conductivity or Seebeck coefficient. Those are of the holes alone, and count the undoped crystal's own among them.", "The values without an axis are for grains of all orientations side by side.", "While one sign of carrier conducts, the coefficient depends on how the relaxation time changes with energy, and not on its length. The second set of values has scattering in proportion to the density of states, which in doped crystals missed measurements by more, nearly always falling short, and sometimes had the wrong sign. Among undoped semimetals it had the measured sign in CoSi, NbP, NbAs, TaAs and ScAs, but on r²SCAN's bands not in Fe₂VAl.", "Doping only moves the Fermi level in the static crystal's bands, which is crude at 10²¹ per cm³. Phonon drag and polarons are left out, and whether the crystal can be so doped or so heated isn't calculated."], "caution": "Some of these results are doubtful; see the notes after them.", "structure": {"cell": {"a": 4.244, "b": 11.335, "c": 4.514}, "sites": [["Sr", "4c", 0, 0.139, 0.25], ["Pd", "4c", 0, 0.429, 0.25]], "relaxed_in": "r²SCAN", "starting_structure": "a calculated one from the Materials Project"}, "values": {"seebeck_coefficient_microvolt_per_K": null}, "ground_state": {"method": "r²SCAN", "program": "dft", "energy_above_hull_meV_per_atom": 0, "magnetic_order": "none"}, "notes_on_the_results": {"notes": ["The fit to HSE06's levels misses by more than our check allows. So the figures are only a guide, and aren't counted as this crystal's values.", "The bands are r²SCAN's, corrected by a fit to HSE06's own levels at 95 k-points. Near the edges the fit misses a point that is left out of it by about 32 meV, on average.", "The bands have an overlap of 0.59 eV, against an overlap of 0.28 eV in r²SCAN with spin–orbit coupling. A narrow gap or an overlap can change much with the method, and these results with it.", "Within 0.3 eV of their top, the valence bands have maxima at a point near k = (0.31, 0, 0.14) (4 valleys). Here k is in the reciprocal axes of the conventional cell. Valleys with a barrier of under 15 meV between them count as one.", "If the real crystal has a gap, even HSE06 may leave it too narrow or closed, since the structure was relaxed without one, which can move the bonds that set it.", "The undoped crystal's own electrons and holes change the coefficient by 10 μV/K or more up to 10²¹ per cm³ at 300 K, up to 10²¹ at 600 K and up to 10²¹ at 900 K, and the second set's often at heavier doping and lower temperature too. Those values, of which some even have their sign reversed, hang on the overlap, and on giving electrons and holes the same relaxation time.", "The undoped values hang on the overlap, and the coefficient above all on the assumption that electrons and holes have the same relaxation time.", "The highest power factor is sought among the dopings of 10¹⁷ to 10²¹ per cm³ that give the coefficient the carriers' own sign, and leave the Fermi level within 0.5 eV of the overlap. At 300, 600 and 900 K it is still rising at one of those limits. At 300, 600 and 900 K its coefficient is under 100 μV/K in size, so the carriers' own conduction of heat would leave a poor thermoelectric."]}, "run_times": {"this_property": ["r²SCAN+SOC single point with band energies, 10 runs (4 atoms, 480 k-points): from 9 s (bands at 17 k-points) to 24 s (bands at 146 k-points) on 16 vCPUs (AMD EPYC), summing to 2.5 min.", "Gaussian-process model of a hybrid's correction to the bands, 5 runs: 2 s each on 4 vCPUs (Intel Xeon), summing to 10 s.", "HSE06+SOC single point with band energies, 4 runs (4 atoms, 75 k-points, light settings): from 3.3 min (bands at 18 k-points) to 5.0 min (bands at 23 k-points) on 16 vCPUs (AMD EPYC), summing to 16 min.", "BoltzTraP2, band interpolation and Boltzmann transport (4 atoms, 5 bands, 644 irreducible k-points): 41 s on 4 vCPUs (Intel Xeon).", "BoltzTraP2, band interpolation and search for valleys (4 atoms, 5 bands, 644 irreducible k-points): 29 s on 4 vCPUs (Intel Xeon).", "Together these used 5.0 vCPU-hours."]}}